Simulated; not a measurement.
{"formula": "Ba3Pt8Cu", "space_group": "R3m", "property": "optical response and colour of a metal", "method": {"name": "r²SCAN", "program": "dft", "known_error": "In our tests on 21 metals, its reflectance near 633 nm missed the measured one by 4 percentage points in the median, but by 19 to 28 in copper, TiN and AuAl₂, and in an earlier test by 38 in VN."}, "notes": ["The spectrum is that of independent particles, without local fields or spin–orbit coupling. The free electrons' damping isn't calculated, but taken as 0.1 eV. The transitions between bands are smeared by 0.1 eV, and their lifetimes, which would smooth peaks and dips, are left out.", "A reflectance is a flat surface's at normal incidence, and the colour is that of its mirror reflection in daylight. They and ε are means over polarisations. The film is free-standing and has that mean ε, and the sunlight is AM1.5G. The sphere is far smaller than the wavelength, and a value for a range is a mean over photon energy.", "The lowest plasmon is taken as the first energy at which ε₁ rises through zero with an ε₂ under 2, or under 5 if that zero is sharp. The strongest peak of energy loss can lie far higher. Over 8 eV ε₁ often grazes zero, so the plasmon can be many eV wide, and another zero could have counted. Its energy hasn't been tested against measurement."], "caution": "The crystal's structure or ground state is in some doubt; see the notes after the results.", "values": {"unscreened_plasma_energy_of_free_electrons_eV": 3.78, "least_unscreened_plasma_energy_over_polarisations_eV": 3.67, "polarisation_of_plasmon_and_onset": "none, as they are those of the mean ε", "lowest_plasmon_eV": 11.58, "interband_onset_eV": null, "reflectance_percent": {"450 nm": 46, "550 nm": 54, "633 nm": 57, "650 nm": 57}, "permittivity_at_633_nm": {"ε1": -1.4, "ε2": 23}, "interband_ε2": {"0.5 eV": 37, "0.75 eV": 27, "1 eV": 20, "1.25 eV": 21, "1.5 eV": 24, "2 eV": 22, "3 eV": 11, "5 eV": 7.1}, "plasmonic_quality_−ε1/ε2_at_633_nm": 0.06, "colour_CIELAB": {"L*": 79, "a*": -1, "b*": 8, "C*": 8}, "sunlight_absorbed_by_an_opaque_piece_percent": 45, "daylight_through_a_10_nm_film_percent": 25, "width_of_hyperbolic_range_eV": 0.0, "absorption_of_a_small_sphere_in_water_um2_per_um3": {"400 to 700 nm": 18, "700 to 1350 nm": 5.5}, "mean_interband_ε2_from_800_to_2500_nm": 25}, "structure": {"cell": {"a": 5.572, "c": 27.127}, "sites": [["Ba", "3a", 0, 0, 0], ["Ba", "3a", 0, 0, 0.1283], ["Ba", "3a", 0, 0, 0.5126], ["Pt", "3a", 0, 0, 0.3151], ["Pt", "3a", 0, 0, 0.8161], ["Pt", "9b", 0.1668, 0.8332, 0.3972], ["Pt", "9b", 0.1663, 0.8337, 0.9016], ["Cu", "3a", 0, 0, 0.6524]], "relaxed_in": "r²SCAN", "starting_structure": "a guess, made by putting other elements into a known structure and scaling its cell"}, "ground_state": {"method": "r²SCAN", "program": "dft", "energy_above_hull_meV_per_atom": 105, "magnetic_order": "none"}, "notes_on_the_results": {"notes": ["The free electrons' plasma energy is 3.78 eV (3.7 across c and 4.0 along c). The mean ε₁ first rises through zero at 1.01 eV, but with an ε₂ of 22 that is too damped to count as a plasmon. The lowest zero that is sharp, or has little loss, is the plasmon at 11.58 eV.", "The mean ε₂ of the transitions between bands is already over 1 at 0.3 eV, the lowest energy that is looked at, so no onset is given. A clear window, in which it stays under 1 just above the plasmon, is looked for only where the plasmon lies under 5 eV.", "The absorption of a small sphere of it in water has no strong, clear peak between 0.5 and 5 eV, but rises to 62 μm² per μm³ by 5 eV. The sphere's plasmon needs ε₁ near −3.5 and a small ε₂.", "From 2.82 eV to 4.29 eV, ε₁ is negative for one polarisation and positive for another, and that is the widest of several such stretches. But to count as hyperbolic it has to be larger in size than ε₂ in both, and no such range is 0.05 eV wide. Within that stretch it comes nearest at 3.08 eV, where ε is 0.82 + 11i across c and −2.0 + 11i along c.", "The remaining notes are on the crystal's structure and ground state.", "The crystal's relaxation moved far from the starting structure."]}, "run_times": {"this_property": ["r²SCAN single point with independent-particle optics (12 atoms, 256 k-points, 223 bands, k·p interpolation between the k-points): 3.6 min on 4 vCPUs (Intel Xeon)."]}}